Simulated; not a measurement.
{"formula": "Y3Cu2Al", "space_group": "P4/mmm", "property": "relaxed structure and formation energy", "method": {"name": "r²SCAN", "program": "dft", "known_error": "On alloys and other crystals with few anions or none in our tests, it missed measured formation enthalpies by 0.05 eV per atom and volumes by 1.5% on average. Its competing phases and elements may have used any of our builds. Put on one zero, their energies agreed within 0.13 meV per atom in nine of ten, but about one magnetic run in fifty ended in another state."}, "notes": ["A learned potential took the relaxation's first steps, and DFT finished it. No distortion of lower symmetry was looked for, except any that an order of spins or orbitals brings, so the crystal may be unstable against one.", "The hull is built from a list of measured and predicted phases of these elements, in the same method. Most of those were relaxed by a learned potential and then loosely by DFT, which in a few left the potential's cell as it was.", "In our tests the cohesive energies of 22 transition metals missed by 0.4 eV per atom on average, and a compound carries its elements' errors in proportion.", "The states at the Fermi level are averaged over about 0.1 eV.", "A label such as Y1 counts that element's sites, in the structure's order.", "The formation energy is relative to hcp Y (ferromagnetic in r²SCAN, unlike the real metal; the moments lower that metal by about 40 meV per Y atom), fcc Cu and fcc Al.", "Our list of phases has no other structure of this formula, so none was compared."], "values": {"formation_energy_eV_per_atom": -0.296, "energy_above_hull_meV_per_atom": 31, "cohesive_energy_eV_per_atom": 4.25, "band_gap_eV": 0.0, "states_at_fermi_level_per_eV_per_atom": 0.61, "unenhanced_sommerfeld_coefficient_mJ_per_K2_per_mol_of_atoms": 1.44, "density_g_per_cm3": 5.37, "volume_Å3_per_atom": 21.7, "magnetic_order": "none", "dimensions_of_bonding": 3, "is_polar": false, "nearest_neighbours_Å": {"Y–Cu": 2.98, "Y–Al": 3.12}, "neighbours": {"Y1": "8 Cu at 3.03 Å and 6 Y (2 at 3.45 and 4 at 3.48 Å)", "Y2": "4 Cu at 2.98 Å, 4 Al at 3.12 Å and 5 Y (1 at 3.45 and 4 at 3.48 Å)", "Cu": "8 Y (4 at 2.98 and 4 at 3.03 Å) and 5 Cu (4 at 3.48 and 1 at 3.53 Å)", "Al": "8 Y at 3.12 Å"}, "shortest_distances_of_other_pairs_Å": {"Al–Al": 3.48, "Cu–Al": 3.6}, "lowest_mixture_of_other_formulas": [{"formula": "YCu", "space_group": "Pnma", "share_of_atoms": 0.556, "formation_energy_eV_per_atom": -0.242, "structure_is_from": "the Materials Project"}, {"formula": "Y3Al2", "space_group": "I4/mcm", "share_of_atoms": 0.278, "formation_energy_eV_per_atom": -0.4, "structure_is_by_analogy": true}, {"formula": "YCuAl", "space_group": "P-62m", "share_of_atoms": 0.167, "formation_energy_eV_per_atom": -0.483, "structure_is_from": "the Materials Project"}], "energy_above_that_mixture_meV_per_atom": 31}, "structure": {"cell": {"a": 3.481, "c": 10.741}, "sites": [["Y", "1a", 0, 0, 0], ["Y", "2g", 0, 0, 0.3214], ["Cu", "2h", 0.5, 0.5, 0.1645], ["Al", "1d", 0.5, 0.5, 0.5]], "relaxed_in": "r²SCAN", "before_relaxation": {"source": "a calculated one from the Alexandria database", "space_group": "P4/mmm", "cell": {"a": 3.487, "c": 10.841}, "sites": [["Y", "1a", 0, 0, 0], ["Y", "2g", 0, 0, 0.3235], ["Cu", "2h", 0.5, 0.5, 0.1649], ["Al", "1d", 0.5, 0.5, 0.5]]}}, "notes_on_the_results": {"notes": ["The relaxed crystal is itself among the listed phases, one from Alexandria.", "No lower state came from starting with parallel or opposed spins."]}, "run_times": {"relaxation_and_ground_state": ["The learned potential PET-MAD, first guess at the structure, which DFT may not use (6 atoms): 11 s on 4 vCPUs (Intel Xeon).", "r²SCAN single point, 12 runs: from 7 s (6 atoms, 256 k-points, light settings) to 21 s (12 atoms, 128 k-points, spin-polarised, light settings) on 4 vCPUs (AMD EPYC), summing to 2.7 min.", "r²SCAN relaxation (6 atoms, 288 k-points, 4 steps): 17 s on 4 vCPUs (AMD EPYC).", "r²SCAN single point with band energies (6 atoms, 384 k-points, bands at 175 k-points): 13 s on 4 vCPUs (AMD EPYC).", "Together these used 13 vCPU-minutes."]}}